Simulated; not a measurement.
{"material": "amorphous Ta₇₅La₁₉Zn₆ oxide", "family": "optical oxide films and glasses", "design": {"base": "Ta", "second": "La", "second_percent": 19, "third": "Zn", "third_percent": 6, "fourth": null, "fourth_percent": 0}, "nominal_atomic_percent": {"La": 5.9, "O": 68.94, "Ta": 23.29, "Zn": 1.86}, "method": "One cell of this glass, which learned potentials quenched from the melt and DFT then relaxed. One cell's values scatter about the glass's. Springs kept the hot anions from pairing. So fast a quench leaves more disorder than a real glass has, and the composition may really crystallise or unmix. VASP then calculated the cells in r²SCAN+rVV10 at one k-point, without spin. A cell counts as relaxed if no force is over 0.15 eV/Å. A learned potential proposes how the ions follow a strain or a field, and directions in which it slides are pinned. That can leave one cell's modulus a fifth too high. The moduli are Voigt's averages, an upper bound. Neighbours are counted within 1.32 times the cation's usual distance to its three nearest anions, and their means are over the cations. The mean bond length averages each kind of bond's median. The formation energy is from the elements' crystals and molecules, whose runs had their own cutoff and k-meshes, with no correction. The electrons' responses are plain r²SCAN's. The spectrum is of independent electrons on a finer mesh, with the empty bands raised by HSE06's shift. Tauc's line is fitted where α is 30,000 to 200,000 per cm, and no gap is given where it ends well below the cells' lowest transitions. The index is at 633 nm, from ε∞ in a finite field, with that spectrum's dispersion.", "check_against_measurements": {"summary": "Against measurements on dense films and bulk glasses of oxides and oxynitrides, this method's mean error, and its root-mean-square error in a change, were: density 1% low and 5% (45 cases); Young's modulus 18% low and 21% (29 cases); index 1% high and 3% (34 cases); dielectric constant κ 3% low and 37% (76 cases); Tauc gap 13% low and 23% (31 cases, and 1 with no value). Over amorphous materials of all sorts, they were 1% high and 2% for 50 bond lengths, and 1% high and 13% for 53 coordination numbers. No formation energy or thermal conductivity was compared.", "properties": {"density": {"bar": "met", "least_change_taken_as_resolved": "12%"}, "Young's modulus": {"bar": "missed, with an error in a change of 21% (23% among films), against a bar of 11% and 64% for predicting no change", "least_change_taken_as_resolved": "26%"}, "refractive index": {"bar": "missed, with an error in a change of 4.1% among films, against a bar of 3.5% and 19% for predicting no change", "least_change_taken_as_resolved": "7%"}, "dielectric constant κ": {"bar": "missed, with an error in a change of 37% (45% among films), against a bar of 15% and 90% for predicting no change", "least_change_taken_as_resolved": "57%"}, "Tauc gap": {"bar": "missed, with an error in a change of 23%, against a bar of 9% and 39% for predicting no change", "least_change_taken_as_resolved": "26%"}, "mean bond length": {"bar": "missed, with an error in a change of 2.7% among films, against a bar of 2% and 22% for predicting no change", "least_change_taken_as_resolved": "4%"}, "mean coordination number": {"bar": "missed, with an error in a change of 13% (15% among films), against a bar of 10% and 69% for predicting no change", "least_change_taken_as_resolved": "17%"}}}, "atoms_in_the_cell": {"La": 6, "O": 71, "Ta": 24, "Zn": 2}, "density_g_per_cm3": 7.825, "mean_coordination": 6.219, "mean_bond_length_angstrom": 2.115, "formation_energy_ev_per_atom": -3.158, "failures": ["It gave no elastic constants. They came out unstable, which this method's noise can cause."], "structure_from_the_learned_potential": {"cubic_cell_side_angstrom": 11.21, "positions_angstrom": {"La": [[6.008, 0.217, 8.574], [2.869, 8.708, 2.831], [3.29, 6.46, 11.0], [6.296, 8.615, 0.883], [1.383, 2.285, 0.203], [2.997, 7.278, 7.114]], "O": [[7.53, 2.144, 9.299], [11.173, 0.24, 0.855], [5.552, 7.196, 10.004], [6.16, 0.023, 1.662], [6.113, 5.825, 7.457], [9.566, 1.954, 7.348], [1.301, 8.037, 0.874], [0.416, 10.432, 9.62], [3.737, 2.074, 1.393], [3.446, 0.019, 8.324], [10.961, 9.52, 2.82], [2.914, 8.4, 9.597], [5.665, 4.941, 3.5], [4.788, 1.911, 7.319], [8.628, 3.59, 10.945], [4.209, 7.968, 1.159], [7.201, 1.224, 6.633], [8.357, 7.338, 8.96], [6.017, 3.523, 5.685], [9.929, 7.442, 7.184], [8.47, 0.548, 0.388], [5.26, 10.295, 10.591], [10.339, 6.168, 10.454], [3.471, 1.662, 5.27], [2.483, 6.21, 2.909], [10.816, 4.124, 1.436], [3.58, 11.0, 2.294], [2.218, 2.405, 9.071], [3.818, 5.297, 5.493], [1.355, 1.839, 2.515], [0.809, 3.814, 4.086], [5.175, 9.088, 3.35], [5.371, 1.695, 10.602], [7.334, 7.407, 2.507], [10.147, 5.467, 4.147], [3.276, 5.514, 8.678], [1.842, 11.139, 4.088], [7.49, 6.005, 5.081], [5.164, 4.275, 0.694], [2.753, 0.011, 10.926], [9.166, 10.106, 6.366], [9.869, 6.806, 1.782], [10.154, 0.386, 4.643], [1.799, 4.485, 10.6], [7.518, 9.216, 4.78], [8.595, 10.47, 2.833], [8.63, 4.796, 8.455], [1.73, 9.334, 7.531], [0.816, 6.152, 8.181], [5.181, 7.455, 5.709], [8.754, 10.33, 9.103], [1.447, 6.36, 5.475], [2.182, 3.567, 6.911], [6.797, 2.631, 1.647], [6.136, 4.381, 9.619], [3.058, 9.072, 5.3], [3.307, 3.586, 3.304], [10.392, 1.717, 9.963], [9.287, 3.109, 4.919], [10.91, 4.085, 8.727], [1.436, 0.674, 6.701], [7.399, 1.227, 4.233], [8.519, 4.727, 2.408], [9.494, 1.993, 2.569], [9.541, 7.799, 4.256], [5.267, 10.901, 5.73], [9.72, 9.211, 0.087], [0.101, 9.205, 5.283], [6.777, 9.204, 7.505], [7.71, 6.01, 11.134], [5.112, 1.856, 3.535]], "Ta": [[9.276, 2.876, 8.929], [8.856, 1.474, 5.593], [9.279, 5.204, 0.6], [7.859, 0.906, 2.168], [3.009, 1.386, 3.307], [10.79, 8.384, 1.357], [5.7, 9.155, 5.073], [1.77, 4.395, 8.693], [2.286, 5.07, 4.301], [8.558, 9.016, 7.818], [5.089, 3.563, 2.446], [1.584, 10.184, 5.774], [10.066, 11.079, 10.638], [4.496, 0.332, 0.609], [6.8, 6.126, 9.235], [9.401, 9.69, 4.436], [5.749, 5.395, 5.622], [2.268, 10.097, 9.329], [2.849, 1.8, 7.297], [5.61, 1.628, 5.45], [10.31, 3.768, 3.288], [10.137, 6.045, 8.586], [6.592, 3.11, 10.886], [8.422, 6.366, 3.517]], "Zn": [[11.125, 0.51, 2.824], [10.91, 7.056, 5.497]]}}, "structure_relaxed_by_dft": {"cubic_cell_side_angstrom": 11.099, "positions_angstrom": {"La": [[5.916, 0.213, 8.468], [2.795, 8.647, 2.797], [3.331, 6.364, 10.994], [6.297, 8.676, 0.975], [1.291, 2.285, 0.206], [3.03, 7.231, 7.089]], "O": [[7.444, 2.151, 9.151], [11.04, 0.153, 0.85], [5.543, 7.192, 10.003], [6.034, 0.047, 1.609], [6.01, 5.864, 7.438], [9.578, 1.94, 7.28], [1.326, 7.924, 0.764], [0.331, 10.179, 9.523], [3.66, 2.106, 1.362], [3.344, 0.017, 8.193], [10.819, 9.24, 2.708], [2.936, 8.286, 9.47], [5.716, 4.947, 3.485], [4.718, 1.944, 7.251], [8.591, 3.481, 10.825], [4.179, 7.995, 1.179], [7.157, 1.227, 6.61], [8.304, 7.351, 8.925], [6.04, 3.482, 5.657], [9.828, 7.448, 7.113], [8.309, 0.545, 0.331], [5.155, 10.193, 10.435], [10.28, 6.255, 10.44], [3.422, 1.612, 5.206], [2.535, 6.153, 2.816], [10.775, 4.019, 1.391], [3.496, 10.93, 2.231], [2.19, 2.402, 9.0], [3.803, 5.184, 5.487], [1.265, 1.914, 2.539], [0.872, 3.799, 4.154], [5.143, 9.118, 3.302], [5.277, 1.715, 10.451], [7.24, 7.271, 2.507], [10.056, 5.332, 4.137], [3.278, 5.482, 8.633], [1.771, 11.006, 3.977], [7.511, 5.928, 5.18], [5.097, 4.329, 0.69], [2.641, 0.028, 10.793], [9.023, 10.209, 6.242], [9.768, 6.655, 1.839], [10.072, 0.29, 4.439], [1.814, 4.47, 10.553], [7.424, 9.089, 4.769], [8.419, 10.261, 2.691], [8.552, 4.81, 8.364], [1.66, 9.212, 7.442], [0.809, 6.111, 8.059], [5.109, 7.335, 5.565], [8.592, 10.282, 8.95], [1.505, 6.429, 5.372], [2.106, 3.57, 6.846], [6.709, 2.634, 1.595], [6.017, 4.359, 9.48], [3.139, 9.087, 5.288], [3.305, 3.573, 3.289], [10.307, 1.649, 9.844], [9.332, 2.882, 4.852], [10.798, 4.11, 8.802], [1.334, 0.699, 6.599], [7.352, 1.163, 4.208], [8.473, 4.571, 2.39], [9.357, 1.952, 2.457], [9.416, 7.649, 4.248], [5.246, 10.821, 5.785], [9.458, 9.082, 0.082], [0.084, 9.107, 5.194], [6.658, 9.068, 7.385], [7.658, 5.824, 11.018], [5.08, 1.849, 3.486]], "Ta": [[9.209, 2.866, 8.849], [8.822, 1.265, 5.632], [9.273, 5.086, 0.638], [7.765, 0.915, 2.155], [2.961, 1.417, 3.255], [10.665, 8.178, 1.196], [5.578, 9.086, 5.048], [1.764, 4.383, 8.639], [2.307, 5.064, 4.269], [8.452, 8.96, 7.667], [5.07, 3.586, 2.416], [1.553, 10.104, 5.715], [9.896, 10.922, 10.527], [4.41, 0.37, 0.548], [6.757, 6.112, 9.207], [9.263, 9.544, 4.289], [5.737, 5.349, 5.624], [2.204, 9.954, 9.24], [2.785, 1.796, 7.223], [5.57, 1.625, 5.396], [10.273, 3.632, 3.315], [10.034, 6.069, 8.56], [6.546, 3.106, 10.722], [8.307, 6.208, 3.514]], "Zn": [[0.014, 0.374, 2.776], [10.82, 6.989, 5.452]]}}, "run_times": ["melt and quench on the learned potential PET-MAD-S 1.6 (with VASP's single points, to correct its pressure), 6 runs (103 atoms): 10,036 to 11,894 s each on 4 vCPUs (AMD EPYC).", "r²SCAN+rVV10 relaxation in VASP, 6 runs (103 atoms): 831 to 5,899 s each on 16 vCPUs (AMD EPYC, Intel Xeon).", "r²SCAN response to a field in VASP, 3 runs (103 atoms): 3,590 to 4,988 s each on 16 vCPUs (AMD EPYC).", "r²SCAN+rVV10 force constants in VASP, 3 runs (103 atoms): 1,680 to 2,270 s each on 16 vCPUs (AMD EPYC, Intel Xeon).", "r²SCAN+rVV10 elastic constants in VASP, 4 runs (103 atoms): 2,616 to 4,257 s each on 16 vCPUs (AMD EPYC, Intel Xeon).", "HSE06 levels in VASP, 3 runs (103 atoms): 337 to 348 s each on 16 vCPUs (AMD EPYC, Intel Xeon).", "r²SCAN optical spectrum in VASP, 3 runs (103 atoms): 890 to 1,189 s each on 16 vCPUs (AMD EPYC, Intel Xeon).", "r²SCAN+rVV10 elastic constants in VASP, with no result: 2,786 s on 16 vCPUs (AMD EPYC)."]}